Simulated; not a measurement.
{"title": "A matched pair for the selective deposition of Mo: Mo(CO)₆, with no inhibitor, on Mo(110) and on Si₃N₄", "precursor": "Mo(CO)₆ [hexacarbonylmolybdenum]", "co-reactant": "H₂ [hydrogen]", "series": ["Selective deposition: each precursor, with no inhibitor, on two surfaces. The first is bare Mo(110), and the second is amorphous Si₃N₄ with 4.3 NH₂ and 4.3 NH per nm²", "Selective deposition: Mo(CO)₆ [hexacarbonylmolybdenum], with no inhibitor, on two surfaces. The first is bare Mo(110), and the second is each member in turn"], "method": "Plane-wave PAW DFT, on periodic slabs. Learned potentials quenched any glass and proposed the poses and paths, and r²SCAN+rVV10 refined the lowest, so it gives the structures, bond lengths and charges. The other functionals' energies are single points on those structures, with hybrids only where the slab has a gap. A lower pose or path may exist, and only a few sorts of first reaction were searched.", "known_errors": "Such calculations failed our test of whether they predict a measured selectivity. A kinetic rule, which we fixed beforehand, turned their energies into a call of growth on one surface, on the other, or with no selectivity. It was right for 22 of 50 published cases (44%), where always saying “no selectivity” is right for 25. Of the 25 selective cases it got 6 and had 3 backwards, and it called 9 of the other 25 selective. Where all the functionals agreed it was right for 19 of 38. On 24 further cases it got 11, as does that same guess. This tests the slabs, the energies and that rule together, and says nothing of any one energy's accuracy. The simpler comparisons of rates that are given here weren't tested themselves, and neither they nor the methods' agreement should be read as a forecast of whether or where a film grows. Each surface is one small, ideal patch, which is taken to stay as it is. A rate is that of the most reactive site that was found, however scarce, so a face with few such sites can seem as reactive as one with many. Steps, grain boundaries, dirt, later reactions, the precursor's decomposition in the gas and the growth of nuclei are left out, so a ratio of first steps' rates isn't a film's selectivity. This method's transition states missed our check against measurements: r²SCAN+rVV10 put 18 of 19, mostly of small molecules on silicon and metals, lower against the gas than experiments do, and was off by 0.38 eV on average (76% of their mean size, or 3.7 decades in a rate at 250 °C), and rev-vdW-DF2 by 0.30 eV (59%). A second check judged r²SCAN+rVV10's mean errors by pass marks that we fixed beforehand. Its measurements are mostly of small molecules, and its desorptions mostly of weakly bound ones, near 200 K. The 55 free-energy barriers to desorption from metals were 22% off, mostly too high, which passes, but is no better than guessing one value for all (rev-vdW-DF2 was 30% off, mostly too low, and misses). Without Au and Ag r²SCAN+rVV10's error is 32%, which would miss. The 31 on bare oxides and graphite were 18% off, which passes (rev-vdW-DF2 was 29% off, and misses). The 20 prefactors of desorption were 1.5 decades off, mostly too high, which only just passes, but is no better than guessing one value for all. The 16 free-energy barriers to a first reaction on metals were 26% off, mostly too low, which misses (rev-vdW-DF2 was 26% off, mostly too low, and misses). The 14 free-energy barriers to a layer's decomposition on metals were 51% off, mostly too high, which misses, and is no better than guessing one value for all (rev-vdW-DF2 was 50% off, and misses). The worst was four times too high, in a perfect layer that left its fragments no free site, and 3 more layers gave no value. The 10 chances that a precursor reacts at a collision were 4.2 decades off, too high in 8, which misses, and is no better than guessing one value for all (rev-vdW-DF2 was 4.0 decades off, too high in 8, and misses). About half of those references are our estimates from the dose that saturates a face, whereas the calculation is for its best site. The 12 chances that H₂ or CH₄ reacts at a collision with a metal were 1.6 decades off, too high in 12, which passes (rev-vdW-DF2 was 1.0 decades off, too high in 10, and passes). The 43 full layers' densities were 27% off, which misses. On metals the outcome was right for 42 of 43 molecules that react on heating, and 18 of 27 that leave whole, which misses. Another 5 of its slowest cases hadn't ended. No rate was checked for a precursor of Mo, Ru or Hf, on a native oxide, or for any precursor on a layer. The Si₃N₄ slab isn't in its lowest form. The values here count from the slab as it was prepared, unless they say otherwise.", "definitions": "Energies are electronic ones, in eV, with no zero-point term. A binding energy, a top and a reaction energy count from the surface and the molecule apart, and are negative where they lie lower. A reaction's top is its highest saddle, or what stands in for one, and its products may lie higher still. Its barrier is that top above the whole molecule's bound state, as it's given. No barrier was searched between that state and the gas or a path's start, so the desorption barrier is taken as the binding's size. A reaction's values are those of the site where its path was followed, and its product may lie lower at another. A table of the fastest reaction's rates takes each method's own fastest at each temperature. A star marks what is bound to the surface, and ·H a molecule or ligand that has taken up a hydrogen.", "rates": {"about": "Rates are by transition-state theory, from each named method's energies on r²SCAN+rVV10's structures, with a value for each temperature. The spread is the range of the methods' logarithms. rev-vdW-DF2 and optB88-vdW are close kin, so their agreement shows little. Gases are ideal, with their translation, rigid rotation, symmetry number and spin. Calculated vibrations are r²SCAN+rVV10's harmonic ones, of the whole molecule and of the surface's light atoms that it engages. A small imaginary one counts as real, and any under 50 cm⁻¹ is raised to that. Estimated vibrations come from a rule of ours, which turns a gas's rigid motions into soft vibrations and is fitted to calculated ones, so their prefactors are only typical ones. On 919 calculated states, most of them outside that fit, it misses the free energy's thermal part by 12% on average (about 13-fold in a rate at 280 °C), and by far more with bulky ligands, so it's shifted to match a like calculated state where there is one. Every site is taken to cover 0.2 nm², to match the calculated one, to ignore its neighbours and to trap each molecule that strikes it while it's empty. Desorption follows from that by detailed balance. “At once” marks a constant over kT/h, about 10¹³ s⁻¹, where this theory fails and no spread is given. A reaction's rate is how fast an unreacted site is converted for good, if that were its only reaction. A product can fall back until its by-product leaves, or until a further step uses it up, which is assumed to take a second. Only the time that a site spends unreacted is counted, so a rate can exceed that step's. An H atom that splits off an arriving molecule on a metal is assumed not to return. The rate includes the wait for a molecule, so it can't exceed the collisions, and methods that all reach that limit may still differ on the barrier. Tunnelling, other conformers and a weakly bound molecule's free gliding are left out, so the spread isn't the whole error. These are single steps on an ideal face, and not rates of growth.", "celsius": [150, 250, 350], "pressures_Pa": {"precursor": 10, "co-reactant": 100}}, "surfaces": {"Mo(110)": {"is": "bare Mo(110)", "work_function_eV": {"r²SCAN+rVV10": 4.74}}, "Si₃N₄": {"is": "amorphous Si₃N₄ with 4.3 NH₂ and 4.3 NH per nm²", "note": "This is one patch of 1.2 nm² of one glass, whose sites differ from each other and from other patches'. Its top has tetrahedra that share an edge, which may be unusually reactive.", "slab's_band_edges_from_the_vacuum_eV": {"r²SCAN+rVV10": {"highest_filled": -4.53, "lowest_empty": -0.76}, "HSE06-D3(BJ)": {"highest_filled": -5.15, "lowest_empty": -0.75}}}}, "precursor_on_the_clean_surfaces": {"Mo(110)": {"cell": "1.12 nm², 64 atoms before the gas, 3×3 k-points and 540 eV", "doubts": ["Some of these results are doubtful; see the notes after them."], "whole_molecule": {"held_by": "9 bonds between its C and the face's Mo, 4 bonds between its Mo and the face's Mo and 5 bonds between its O and the face's Mo", "shortest_distances_Å": {"its C to the face's Mo": 2.02, "its Mo to the face's Mo": 2.69, "its O to the face's Mo": 2.12}, "its_most_stretched_bond": "Mo–C, by 22%", "bader_charge_of_the_bound_molecule_e": -3.18, "binding_energy_eV": {"r²SCAN+rVV10": -5.35, "rev-vdW-DF2": -4.77, "optB88-vdW": -4.51, "spread": "0.84 eV (16%)"}, "vibrations": "calculated", "desorption": {"log10_prefactor_per_second_at_250_C": 20.0, "log10_rate_constant_per_second": {"r²SCAN+rVV10": [-44.3, -32.0, -23.7], "rev-vdW-DF2": [-37.4, -26.4, -19.0], "optB88-vdW": [-34.3, -23.9, -16.9], "spread": [10.0, 8.1, 6.8]}}}, "fastest_reaction_by_r²SCAN+rVV10_at_250_C": {"equation": "Mo(CO)₆ → Mo(CO)₅* + CO*", "doubts": ["Some of these results are doubtful; see the notes after them."], "sort": "scission of its Mo–CO bond", "lengths_at_its_top_Å": {"Mo–C, parting": 2.7}, "bader_charge_of_the_gas's_atoms_at_its_end_e": -3.06, "barrier_eV": {"r²SCAN+rVV10": 0.04, "rev-vdW-DF2": 0.15, "optB88-vdW": 0.19, "spread": "0.15 eV"}, "top_eV": {"r²SCAN+rVV10": -5.31, "rev-vdW-DF2": -4.62, "optB88-vdW": -4.32, "spread": "0.99 eV (19%)"}, "reaction_energy_eV": {"r²SCAN+rVV10": -5.92, "rev-vdW-DF2": -5.3, "optB88-vdW": -5.03, "spread": "0.89 eV (15%)"}, "vibrations": "calculated", "log10_prefactor_per_second_at_250_C": 12.5, "notes_on_the_results": {"doubts": ["One of its bonds parts where no saddle was located, so its saddle is that of another stage.", "Its reaction energy is that of a lower form of the product, to which no way was calculated."]}}, "log10_rate_of_the_fastest_reaction_per_site_per_second": {"r²SCAN+rVV10": [4.2, 4.1, 4.1], "rev-vdW-DF2": [4.2, 4.1, 4.1], "optB88-vdW": [4.2, 4.1, 4.1], "spread": [0.0, 0.0, 0.0]}, "notes_on_the_results": {"doubts": ["The bound molecule has a bond far longer than in the gas (Mo–C, by 22%), so it's only loosely called whole."]}}, "Si₃N₄": {"cell": "1.16 nm², 105 atoms before the gas, 1×1 k-points and 540 eV", "whole_molecule": {"held_by": "1 hydrogen bond between its O and the face's H", "shortest_distances_Å": {"its O to the face's H": 2.25}, "bader_charge_of_the_bound_molecule_e": -0.04, "binding_energy_eV": {"r²SCAN+rVV10": -0.55, "rev-vdW-DF2": -0.41, "optB88-vdW": -0.62, "HSE06-D3(BJ)": -0.67, "ωB97M-V": -0.6, "spread": "0.26 eV (47%)"}, "vibrations": "calculated", "desorption": {"log10_prefactor_per_second_at_250_C": 16.8, "log10_rate_constant_per_second": {"r²SCAN+rVV10": [11.6, 12.6, "at once"], "rev-vdW-DF2": ["at once", "at once", "at once"], "optB88-vdW": [10.7, 11.9, 12.7], "HSE06-D3(BJ)": [10.1, 11.4, 12.3], "ωB97M-V": [10.9, 12.1, 12.8]}}}, "fastest_reaction_by_r²SCAN+rVV10_at_250_C": {"equation": "Mo(CO)₆ → Mo(CO)₅* + CO", "sort": "loss of its CO to the gas", "lengths_at_its_top_Å": {"Mo–C, parting": 2.66, "Mo–N, forming": 2.89}, "barrier_eV": {"r²SCAN+rVV10": 1.09, "rev-vdW-DF2": 1.07, "optB88-vdW": 1.05, "HSE06-D3(BJ)": 1.16, "ωB97M-V": 1.17, "spread": "0.12 eV (11%)"}, "top_eV": {"r²SCAN+rVV10": 0.54, "rev-vdW-DF2": 0.66, "optB88-vdW": 0.43, "HSE06-D3(BJ)": 0.49, "ωB97M-V": 0.57, "spread": "0.23 eV (43%)"}, "reaction_energy_with_the_by_product_in_the_gas_eV": {"r²SCAN+rVV10": -0.04, "rev-vdW-DF2": 0.04, "optB88-vdW": -0.15, "HSE06-D3(BJ)": -0.2, "ωB97M-V": -0.19, "spread": "0.24 eV"}, "desorption_barrier_of_the_by_product_eV": {"r²SCAN+rVV10": 0.32, "rev-vdW-DF2": 0.29, "optB88-vdW": 0.37, "HSE06-D3(BJ)": 0.35, "ωB97M-V": 0.32, "spread": "0.08 eV (25%)"}, "vibrations": "calculated", "log10_prefactor_per_second_at_250_C": 12.6}, "log10_rate_of_the_fastest_reaction_per_site_per_second": {"r²SCAN+rVV10": [-7.6, -6.2, -5.2], "rev-vdW-DF2": [-9.0, -7.4, -6.2], "optB88-vdW": [-6.2, -5.1, -4.3], "HSE06-D3(BJ)": [-6.9, -5.7, -4.8], "ωB97M-V": [-7.9, -6.4, -5.4], "spread": [2.8, 2.3, 1.9]}, "other_reactions": [{"equation": "Mo(CO)₆ → MoC₆O₆(NH₂)*, with what it took from the face in brackets", "doubts": ["Some of these results are doubtful; see the notes after them."], "r²SCAN+rVV10": {"top_eV": 1.0, "reaction_energy_eV": -0.6}, "notes_on_the_results": {"doubts": ["Its reaction energy is that of a lower form of the product, to which no way was calculated."]}}]}}, "co_reactant_on_the_clean_surface": {"Mo(110)": {"cell": "1.12 nm², 64 atoms before the gas, 3×3 k-points and 510 eV", "whole_molecule": {"held_by": "2 bonds between its H and the face's Mo", "shortest_distances_Å": {"its H to the face's Mo": 1.88}, "its_most_stretched_bond": "H–H, by 17%", "bader_charge_of_the_bound_molecule_e": -0.17, "binding_energy_eV": {"r²SCAN+rVV10": -0.5, "rev-vdW-DF2": -0.4, "optB88-vdW": -0.35, "spread": "0.15 eV (30%)"}, "vibrations": "calculated", "desorption": {"log10_prefactor_per_second_at_250_C": 14.5, "log10_rate_constant_per_second": {"r²SCAN+rVV10": [9.2, 10.2, 10.9], "rev-vdW-DF2": [10.3, 11.1, 11.7], "optB88-vdW": [10.9, 11.6, 12.1], "spread": [1.7, 1.4, 1.2]}}}, "fastest_reaction_by_r²SCAN+rVV10_at_250_C": {"equation": "H₂ → H* + H*", "sort": "scission of its H–H bond", "lengths_at_its_top_Å": {"H–H, parting": 1.06}, "bader_charge_of_the_gas's_atoms_at_its_end_e": -0.98, "barrier_eV": {"r²SCAN+rVV10": 0.05, "rev-vdW-DF2": 0.07, "optB88-vdW": 0.08, "spread": "0.03 eV"}, "top_eV": {"r²SCAN+rVV10": -0.45, "rev-vdW-DF2": -0.34, "optB88-vdW": -0.27, "spread": "0.18 eV (40%)"}, "reaction_energy_eV": {"r²SCAN+rVV10": -1.62, "rev-vdW-DF2": -1.41, "optB88-vdW": -1.33, "spread": "0.29 eV (18%)"}, "vibrations": "calculated"}, "log10_rate_of_the_fastest_reaction_per_site_per_second": {"r²SCAN+rVV10": [6.3, 6.2, 6.2], "rev-vdW-DF2": [6.3, 6.2, 6.1], "optB88-vdW": [6.2, 6.2, 6.1], "spread": [0.1, 0.0, 0.1]}}}, "co_reactant_on_what_the_precursor_leaves_at_250_C": {"Si₃N₄": {"the_fragment": "It's the product of Mo(CO)₆ → Mo(CO)₅* + CO. The fragment is taken as given. By r²SCAN+rVV10 at 250 °C and 10 Pa it forms at 10^-6.2 s⁻¹ for each site. An atom that is called the face's may be the fragment's.", "cell": "1.16 nm², 116 atoms before the gas, 1×1 k-points and 540 eV", "doubts": ["Some of these results are doubtful; see the notes after them."], "whole_molecule": {"held_by": "no bond or hydrogen bond, going by distances", "shortest_distances_Å": {"its H to the face's Si": 3.17}, "bader_charge_of_the_bound_molecule_e": 0.0, "binding_energy_eV": {"r²SCAN+rVV10": -0.1, "rev-vdW-DF2": -0.1, "optB88-vdW": -0.14, "HSE06-D3(BJ)": -0.12, "ωB97M-V": -0.12, "spread": "0.04 eV (40%)"}, "vibrations": "calculated", "desorption": {"log10_prefactor_per_second_at_250_C": 12.8, "log10_rate_constant_per_second": {"r²SCAN+rVV10": [12.8, 12.8, 12.8], "rev-vdW-DF2": [12.7, 12.8, 12.8], "optB88-vdW": [12.3, 12.4, 12.5], "HSE06-D3(BJ)": [12.5, 12.5, 12.6], "ωB97M-V": [12.5, 12.6, 12.6], "spread": [0.5, 0.4, 0.3]}}}, "fastest_reaction_by_r²SCAN+rVV10_at_250_C": {"equation": "Mo(CO)₅* + H₂ → Mo(CO)₅(H₂), which leaves the face", "sort": "displacement of the whole fragment from the face", "lengths_at_its_top_Å": {"Mo–N, parting": 3.15, "Mo–H, forming": 2.56}, "barrier_eV": {"r²SCAN+rVV10": 0.98, "rev-vdW-DF2": 1.01, "optB88-vdW": 1.03, "HSE06-D3(BJ)": 1.02, "ωB97M-V": 0.99, "spread": "0.05 eV (5%)"}, "top_eV": {"r²SCAN+rVV10": 0.89, "rev-vdW-DF2": 0.91, "optB88-vdW": 0.9, "HSE06-D3(BJ)": 0.9, "ωB97M-V": 0.88, "spread": "0.03 eV (3%)"}, "reaction_energy_with_the_by_product_in_the_gas_eV": {"r²SCAN+rVV10": 1.17, "rev-vdW-DF2": 1.09, "optB88-vdW": 1.29, "HSE06-D3(BJ)": 1.27, "ωB97M-V": 1.07, "spread": "0.22 eV (19%)"}, "desorption_barrier_of_the_by_product_eV": {"r²SCAN+rVV10": 0.66, "rev-vdW-DF2": 0.58, "optB88-vdW": 0.76, "HSE06-D3(BJ)": 0.78, "ωB97M-V": 0.67, "spread": "0.20 eV (30%)"}, "vibrations": "calculated", "log10_prefactor_per_second_at_250_C": 11.7}, "log10_rate_of_the_fastest_reaction_per_site_per_second": {"r²SCAN+rVV10": [-6.5, -4.4, -2.9], "rev-vdW-DF2": [-6.8, -4.6, -3.0], "optB88-vdW": [-6.7, -4.5, -3.0], "HSE06-D3(BJ)": [-6.7, -4.5, -3.0], "ωB97M-V": [-6.4, -4.3, -2.5], "spread": [0.4, 0.3, 0.5]}, "other_reactions": [{"equation": "Mo(CO)₅* + H₂ → Mo(CO)₄(H₂)* + CO", "r²SCAN+rVV10": {"top_eV": 1.32, "reaction_energy_with_the_by_product_in_the_gas_eV": 1.09}}], "notes_on_the_results": {"doubts": ["D3's coefficients for Mo switch near these structures, by a step of about 0.08 eV for each such atom, so HSE06-D3(BJ)'s values are less sure."]}}}, "comparison": {"about": "These are calculated steps on ideal slabs, and no forecast of whether or where a film grows, even where the methods agree. A rule that we built on such steps called 22 of 50 published cases of selective deposition rightly (44%), where always saying “no selectivity” gets 25. What follows comes from the same states as the rates above. The precursor's uptake is how often an empty site gains it for at least a second. Where the bound molecule stays that long, every collision is assumed to count, less any that a calculated saddle before that state turns back. Otherwise it's the collisions times the chance of its likeliest reaction that leaves its central atom there. It has a range where a product can fall back or carry that atom off, or where the whole molecule, if it ignored its neighbours, would fill most sites but leaves within a second, as the further step that uses that state up takes a second or no time. Where r²SCAN+rVV10 has a by-product leave within that second, its calculated exit is the further step, and gives no range.", "log10_of_the_precursor's_uptake_on_Mo(110)_over_that_on_Si₃N₄": {"r²SCAN+rVV10": [11.8, 10.3, 9.3], "rev-vdW-DF2": [13.2, 11.5, 10.3], "optB88-vdW": [10.4, 9.2, 8.4], "spread": [2.8, 2.3, 1.9]}, "at_250_C": "By r²SCAN+rVV10, on Mo(110) the precursor binds by 5.4 eV and stays, and is assumed to be taken up at every collision, which is an upper limit, as any barrier on its way in is left out. On Mo(110) its bound state already has a bond far longer than in the gas, and so is partly reacted. On Si₃N₄ the precursor is taken up by reacting (Mo(CO)₆ → Mo(CO)₅* + CO), at about 10^-6 s⁻¹. Its calculated uptake is at least tenfold faster on Mo(110) by all 3 methods."}, "run_times": {"about": "Measured hours of all the calculations that this pair draws on, most of which other records share. A card is a GPU.", "programs": ["dft", "dft", "PET-MAD-S 1.6.0", "simple-dftd3 1.7"], "r²SCAN+rVV10": {"core_hours": 261.3}, "rev-vdW-DF2": {"core_hours": 17.89}, "optB88-vdW": {"core_hours": 18.3}, "HSE06-D3(BJ)": {"core_hours": 13.17, "card_hours": 0.05}, "ωB97M-V": {"core_hours": 21.67, "card_hours": 0.08}, "searches, and other runs": {"core_hours": 164.63, "card_hours": 0.1}}}